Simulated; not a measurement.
{"formula": "TaNb6Bi", "space_group": "Pm-3", "property": "optical response and colour of a metal", "method": {"name": "r²SCAN", "program": "dft", "known_error": "In our tests on 21 metals, its reflectance near 633 nm missed the measured one by 4 percentage points in the median, but by 19 to 28 in copper, TiN and AuAl₂, and in an earlier test by 38 in VN."}, "notes": ["The spectrum is that of independent particles, without local fields or spin–orbit coupling. The free electrons' damping isn't calculated, but taken as 0.1 eV. The transitions between bands are smeared by 0.1 eV, and their lifetimes, which would smooth peaks and dips, are left out.", "A reflectance is a flat surface's at normal incidence, and the colour is that of its mirror reflection in daylight. They and ε are means over polarisations. The film is free-standing and has that mean ε, and the sunlight is AM1.5G. The sphere is far smaller than the wavelength, and a value for a range is a mean over photon energy.", "The lowest plasmon is taken as the first energy at which ε₁ rises through zero with an ε₂ under 2, or under 5 if that zero is sharp. The strongest peak of energy loss can lie far higher. Over 8 eV ε₁ often grazes zero, so the plasmon can be many eV wide, and another zero could have counted. Its energy hasn't been tested against measurement."], "structure": {"cell": {"a": 5.321}, "sites": [["Ta", "1a", 0, 0, 0], ["Nb", "6f", 0.2396, 0, 0.5], ["Bi", "1b", 0.5, 0.5, 0.5]], "relaxed_in": "r²SCAN", "starting_structure": "a guess, made by putting other elements into another crystal's structure, and relaxing or resizing it with learned potentials"}, "values": {"unscreened_plasma_energy_of_free_electrons_eV": 2.48, "lowest_plasmon_eV": 20.46, "interband_onset_eV": null, "reflectance_percent": {"450 nm": 57, "550 nm": 58, "633 nm": 60, "650 nm": 61}, "permittivity_at_633_nm": {"ε1": -3.0, "ε2": 27}, "interband_ε2": {"0.5 eV": 121, "0.75 eV": 89, "1 eV": 66, "1.25 eV": 54, "1.5 eV": 44, "2 eV": 26, "3 eV": 19, "5 eV": 11}, "plasmonic_quality_−ε1/ε2_at_633_nm": 0.11, "colour_CIELAB": {"L*": 81, "a*": 1, "b*": 1, "C*": 2}, "sunlight_absorbed_by_an_opaque_piece_percent": 35, "daylight_through_a_10_nm_film_percent": 17, "absorption_of_a_small_sphere_in_water_um2_per_um3": {"400 to 700 nm": 12, "700 to 1350 nm": 3.2}, "mean_interband_ε2_from_800_to_2500_nm": 70}, "ground_state": {"method": "r²SCAN", "program": "dft", "energy_above_hull_meV_per_atom": 0, "magnetic_order": "none"}, "notes_on_the_results": {"notes": ["The mean ε₁ first rises through zero at 0.13 eV, but with an ε₂ of 326 that is too damped to count as a plasmon. The lowest zero that is sharp, or has little loss, is the plasmon at 20.46 eV.", "The mean ε₂ of the transitions between bands is already over 1 at 0.3 eV, the lowest energy that is looked at, so no onset is given. A clear window, in which it stays under 1 just above the plasmon, is looked for only where the plasmon lies under 5 eV.", "The absorption of a small sphere of it in water has no strong, clear peak between 0.5 and 5 eV, but rises to 47 μm² per μm³ by 5 eV. The sphere's plasmon needs ε₁ near −3.5 and a small ε₂."]}, "run_times": {"this_property": ["r²SCAN single point with independent-particle optics (8 atoms, 432 k-points, 80 empty bands): 11 min on 4 vCPUs (AMD EPYC)."]}}